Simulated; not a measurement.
{"formula": "MnFe14Co", "space_group": "Cmmm", "property": "magnetocrystalline anisotropy and orbital moments", "method": {"name": "r²SCAN with spin–orbit coupling, in the projected form, by second variation, summed by tetrahedra, without the spins' canting", "program": "dft", "known_error": "On 20 ferromagnetic metals in our tests, given their measured structures and orders, it had the measured easy direction for 16 and the anisotropy constant within a factor of two for 10, but another order can reverse its sign. r²SCAN has no unique form for spins that can tilt. On 60 random magnets with small cells, in the DFT code but with smearing, older PAW data and coarser k-meshes, the spin–orbit part in its multicollinear form, which we trust less, differed from the projected form's by a median of 21%, and had the other sign for 6."}, "notes": ["These values belong to the calculated collinear order, which may well not be the real one, and another order would have others.", "The anisotropy field is 2K/M, the magnetic hardness is √(K/μ₀M²), and the bound on the energy product is for a coercivity as large as that field.", "The anisotropy is for 0 K, and includes the dipolar energy. We haven't tested the orbital moments against measurements.", "An element's sites are numbered as they come in the structure.", "The remaining notes are on the crystal's structure and ground state.", "r²SCAN puts the magnetic metals Cr, Fe and Co too low in energy beside many of their compounds, so one that has been made can seem unstable, most of all where that element is among its competing phases.", "r²SCAN can give a metal moments that are too large, or that the real one lacks, and can choose the wrong order."], "structure": {"cell": {"a": 5.767, "b": 8.129, "c": 8.106}, "sites": [["Mn", "2a", 0, 0, 0], ["Fe", "2c", 0.5, 0, 0.5], ["Fe", "2d", 0, 0, 0.5], ["Fe", "4e", 0.25, 0.25, 0], ["Fe", "4f", 0.25, 0.25, 0.5], ["Fe", "8n", 0, 0.2443, 0.2492], ["Fe", "8o", 0.2581, 0, 0.2517], ["Co", "2b", 0.5, 0, 0]], "relaxed_in": "r²SCAN", "starting_structure": "a calculated one from the Alexandria database"}, "values": {"anisotropy_constant_MJ_per_m3": 0.038, "anisotropy_energy_meV_per_magnetic_atom": 0.0028, "easy_axis": "b", "hard_axis": "a", "direction_is_clear_of_the_k_point_error": true, "anisotropy_field_T": 0.036, "magnetic_hardness_parameter": 0.08, "bound_on_the_energy_product_kJ_per_m3": 74, "spin_magnetisation_T": 2.6, "orbital_moments_μB": {"spins along b": {"Fe1": 0.046, "Fe2": 0.048, "Fe3": 0.047, "Fe4": 0.046, "Fe5": 0.046, "Fe6": 0.047, "Co": 0.07}, "spins along c": {"Fe1": 0.044, "Fe2": 0.048, "Fe3": 0.046, "Fe4": 0.046, "Fe5": 0.047, "Fe6": 0.046, "Co": 0.072}}}, "ground_state": {"method": "r²SCAN", "program": "dft", "energy_above_hull_meV_per_atom": 41, "magnetic_order": "ferromagnetic"}, "notes_on_the_results": {"notes": ["Spin–orbit coupling is added to the collinear state by second variation. In r²SCAN the spin moments within atomic spheres are Mn 3.37, Fe1 2.71, Fe2 2.83, Fe3 2.88, Fe4 2.82, Fe5 2.77, Fe6 2.85, Co 1.94 μB. The magnetic atoms are taken to be those of Mn, Fe1, Fe2, Fe3, Fe4, Fe5, Fe6 and Co.", "The easiest direction is b. Spins along c cost 0.0028 meV per magnetic atom more, and along a, the hardest, 0.0042. The barrier between the first two is K = 0.0375 MJ/m³, to within about 0.0089 from the k-points and how they are summed.", "In meV per magnetic atom, the energy along c less that along b is made of +0.0032 from spin–orbit coupling in second variation with smearing, −0.0003 from removing the smearing and −0.0002 from the dipolar fields between the atoms (without a sample's shape). Half the change in each element's spin–orbit energy is Mn −0.0008, Fe +0.0053, Co −0.0014. That splits what two elements cause together equally between them, and would add up to the first part if second order were exact.", "Orbital moments are means over a site's atoms, projected on orthogonalised (Löwdin) atomic orbitals, in second variation, and positive where parallel to the atom's spin.", "The dipolar part is summed over the spin density of the run without spin–orbit coupling. It leaves out each atom's field on itself, taking an atom to be all the points that lie nearest to it. With touching spheres as the atoms, it would be −0.0003 meV per magnetic atom, in place of −0.0002.", "In its projected form, r²SCAN sees the spin density only along the direction that is being tested, so a tilt of the spins away from that direction has no exchange field. Symmetry lets the spins cant when they lie along some of these directions. The projected form leaves out the energy of that canting, which can exceed the whole anisotropy, and reverse its sign.", "The finest k-mesh has 2,048 points. The directions' energies are summed on it by tetrahedra, which have no smearing but converge more slowly with the k-mesh. The density, the spin and orbital moments and the elements' shares have a Gaussian smearing of 0.1 eV. The PAW data and the cutoff, of 561 eV, are the defaults of the DFT code."]}, "run_times": {"this_property": ["r²SCAN single point (16 atoms, 256 k-points, spin-polarised): 45 s on 8 vCPUs (Intel Xeon).", "NumPy and SciPy, dipolar sum over the spin density: 8 s on 8 vCPUs (Intel Xeon).", "r²SCAN single point with force-theorem magnetic anisotropy, continued from the converged state (16 atoms, 256 k-points, 2,048-point k-mesh for the non-self-consistent bands, spin-polarised): 13 min on 8 vCPUs (Intel Xeon).", "Together these used 1.9 vCPU-hours."]}}